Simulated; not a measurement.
{"formula": "C24H26N2O14Zn2", "space_group": "P-1", "property": "relaxed structure and formation energy", "method": {"name": "r²SCAN+rVV10", "program": "dft", "known_error": "On molecular and organic crystals with hydrogen in our tests, none with a Hubbard U, it put 14 formation energies 0.1 eV per atom below their measured enthalpies, and made volumes 5% too small, on average. Its competing phases and elements may have used any of our builds. Put on one zero, their energies agreed within 0.13 meV per atom in nine of ten, but about one magnetic run in fifty ended in another state."}, "notes": ["The hull is built from a list of measured and predicted phases of these elements, in the same method. Most of those were relaxed by a learned potential and then loosely by DFT, which in a few left the potential's cell as it was.", "The formation energy leaves out zero-point energy, which matters with so much hydrogen.", "An organic compound can lie far above the hull and still keep, since its bonds change only over high barriers.", "The groups are judged by their atoms' distances, and leave out bonds to metals.", "A label such as H1 counts that element's sites, in the structure's order.", "The formation energy is relative to N₂ molecules, H₂ molecules, hcp Zn, graphite and O₂ molecules.", "Our list of phases has no other structure of this formula, so none was compared.", "The gap in r²SCAN+rVV10 is typically 20 to 30% too narrow, by our tests."], "structure": {"cell": {"a": 7.607, "b": 8.282, "c": 10.552, "alpha": 107.93, "beta": 95.73, "gamma": 92.64}, "sites": [["N", "2i", 0.0819, 0.0972, 0.281], ["H", "2i", 0.0599, 1.0087, 0.604], ["H", "2i", 0.1171, 0.7355, 0.4438], ["H", "2i", 0.1209, 0.3817, 0.8656], ["H", "2i", 0.1587, 0.5115, 0.3183], ["H", "2i", 0.1935, 0.2114, 0.8783], ["H", "2i", 0.212, 0.2282, 0.1747], ["H", "2i", 0.2461, 0.7833, 0.7548], ["H", "2i", 0.2979, 0.0339, 0.9716], ["H", "2i", 0.3009, 0.2399, 0.6538], ["H", "2i", 0.3789, 0.1013, 0.5125], ["H", "2i", 0.4201, 0.1033, 0.8852], ["H", "2i", 0.4363, 0.7917, 0.6246], ["H", "2i", 0.4509, 0.7811, 0.8498], ["Zn", "2i", 0.1364, 0.8558, 0.1774], ["C", "2i", 0.0096, 0.8894, 0.6143], ["C", "2i", 0.017, 0.4163, 0.4538], ["C", "2i", 0.0424, 0.7352, 0.5258], ["C", "2i", 0.1073, 0.4014, 0.342], ["C", "2i", 0.1388, 0.2416, 0.26], ["C", "2i", 0.2264, 0.7119, 0.9299], ["C", "2i", 0.3206, 0.7118, 0.8107], ["C", "2i", 0.4154, 0.2172, 0.5977], ["C", "2i", 0.4209, 0.5277, 0.6175], ["C", "2i", 0.4402, 0.8293, 0.3123], ["C", "2i", 0.4611, 0.6627, 0.5697], ["C", "2i", 0.4605, 0.3631, 0.5479], ["O", "2i", 0.1003, 0.2562, 0.8264], ["O", "2i", 0.1749, 0.5831, 0.9547], ["O", "2i", 0.2075, 0.8638, 0.0067], ["O", "2i", 0.2833, 0.7575, 0.2954], ["O", "2i", 0.343, 0.1387, 0.9562], ["O", "2i", 0.3385, 0.5441, 0.73], ["O", "2i", 0.4779, 0.9411, 0.2603]], "relaxed_in": "r²SCAN+rVV10", "before_relaxation": {"source": "a measured one from the Crystallography Open Database", "space_group": "P-1", "cell": {"a": 7.722, "b": 8.352, "c": 10.72, "alpha": 108.62, "beta": 94.92, "gamma": 92.41}, "sites": [["N", "2i", 0.0879, 0.0959, 0.2833], ["H", "2i", 0.05, 0.9889, 0.6004], ["H", "2i", 0.1043, 0.7302, 0.4539], ["H", "2i", 0.1081, 0.3638, 0.8707], ["H", "2i", 0.1494, 0.4979, 0.3255], ["H", "2i", 0.1677, 0.2178, 0.89], ["H", "2i", 0.2091, 0.2316, 0.1909], ["H", "2i", 0.253, 0.7747, 0.7599], ["H", "2i", 0.2952, 0.0501, 0.9734], ["H", "2i", 0.315, 0.2476, 0.6476], ["H", "2i", 0.3849, 0.1182, 0.5209], ["H", "2i", 0.3955, 0.1185, 0.8855], ["H", "2i", 0.434, 0.7739, 0.6176], ["H", "2i", 0.4387, 0.7759, 0.8397], ["Zn", "2i", 0.1485, 0.8533, 0.1788], ["C", "2i", 0.0057, 0.8886, 0.6139], ["C", "2i", 0.0181, 0.4151, 0.4538], ["C", "2i", 0.0406, 0.7344, 0.5267], ["C", "2i", 0.1101, 0.3997, 0.3445], ["C", "2i", 0.1437, 0.2397, 0.2635], ["C", "2i", 0.2325, 0.7128, 0.9305], ["C", "2i", 0.3222, 0.7147, 0.8107], ["C", "2i", 0.4186, 0.2206, 0.5984], ["C", "2i", 0.422, 0.5295, 0.6168], ["C", "2i", 0.4401, 0.8233, 0.3126], ["C", "2i", 0.4607, 0.6625, 0.5693], ["C", "2i", 0.4622, 0.365, 0.5481], ["O", "2i", 0.0875, 0.2556, 0.828], ["O", "2i", 0.1809, 0.5844, 0.9519], ["O", "2i", 0.2171, 0.8634, 0.0098], ["O", "2i", 0.2855, 0.7555, 0.2982], ["O", "2i", 0.3341, 0.1429, 0.9561], ["O", "2i", 0.3396, 0.5465, 0.7291], ["O", "2i", 0.4777, 0.9316, 0.2597]]}}, "values": {"formation_energy_eV_per_atom": -0.519, "energy_above_hull_meV_per_atom": 169, "cohesive_energy_eV_per_atom": 4.91, "band_gap_eV": 1.63, "gap_is_direct": false, "least_direct_gap_eV": 1.67, "density_g_per_cm3": 1.85, "volume_Å3_per_atom": 9.22, "magnetic_order": "none", "covalent_groups_of_non_metals_per_formula_unit": {"C10H8N2": 1, "H2O": 4, "C14H10O10": 1}, "dimensions_of_bonding": 2, "is_polar": false, "nearest_neighbours_Å": {"H–O": 0.98, "H–C": 1.08, "C–O": 1.23, "N–C": 1.34, "C–C": 1.38, "Zn–O": 1.95}, "neighbours": {"N": "2 C at 1.34 Å (118° apart) and 1 Zn at 2.05 Å", "H1, H2, H4, H6, H7, H9, H10, H12 and H13": "1 C at 1.08 to 1.10 Å", "H3, H5, H8 and H11": "1 O at 0.98 to 1.01 Å, facing 1 O at 1.58 to 1.73 Å (O–H···O 167 to 178°)", "Zn": "5 O (3 at 1.95 to 1.98 and 2 at 2.65 to 2.76 Å) and 1 N at 2.05 Å", "C1 and C5": "1 H at 1.08 Å, 1 N at 1.34 Å and 1 C at 1.38 to 1.39 Å (N–C–C 123°)", "C2 and C12": "3 C at 1.39 to 1.50 Å", "C3, C4 and C11": "1 H at 1.08 Å and 2 C at 1.38 to 1.40 Å (C–C–C 120 to 121°)", "C6 and C10": "2 O at 1.23 to 1.29 Å (122 to 123° apart) and 1 C at 1.51 to 1.52 Å", "C7": "2 H at 1.09 and 1.10 Å (108° apart), 1 O at 1.41 Å and 1 C at 1.51 Å (O–C–C 111°)", "C8": "2 H at 1.09 and 1.10 Å (107° apart) and 2 C at 1.50 and 1.52 Å (C–C–C 117°)", "C9": "1 O at 1.37 Å and 2 C at 1.39 and 1.40 Å", "O1": "2 H at 0.99 and 1.01 Å (104° apart) and 1 Zn at 1.98 Å", "O2 and O7": "1 C at 1.23 to 1.25 Å and 1 Zn at 2.65 to 2.76 Å (C–O–Zn 74 to 76°)", "O3 and O4": "1 C at 1.28 to 1.29 Å and 1 Zn at 1.95 to 1.97 Å (C–O–Zn 107 to 110°)", "O5": "2 H at 0.98 Å (106° apart)", "O6": "2 C at 1.37 and 1.41 Å (116° apart)"}, "shortest_distances_of_other_pairs_Å": {"Zn–C": 2.65}, "lowest_mixture_of_other_formulas": [{"formula": "H2O", "space_group": "R-3", "share_of_atoms": 0.353, "formation_energy_eV_per_atom": -1.067, "structure_is_from": "the Materials Project"}, {"formula": "C", "share_of_atoms": 0.338}, {"formula": "(NH4)2CO3·H2O", "space_group": "Pnma", "share_of_atoms": 0.25, "formation_energy_eV_per_atom": -0.855, "structure_is_from": "OQMD"}, {"formula": "ZnO", "space_group": "P6_3mc", "share_of_atoms": 0.059, "formation_energy_eV_per_atom": -1.665, "structure_is_from": "the Materials Project"}], "energy_above_that_mixture_meV_per_atom": 169}, "measured": ["Measured at 110 K: a = 7.722 Å, b = 8.352 Å, c = 10.720 Å, α = 108.62°, β = 94.92° and γ = 92.41° (Titi et al., Acta Crystallographica C, 2010; COD 2017871). The relaxed volume is 3.6% smaller. In the measured cell, the relaxed fractional coordinates put every atom but H within 0.11 Å of its measured place, and every H within 0.25 Å. A measured place of H is often rough, above all where it was found with X-rays, which hardly see H and put it too near the atom that it is bonded to."], "notes_on_the_results": {"notes": ["DFT reaches this structure both by itself and after a learned potential has taken the relaxation's first steps. No distortion of lower symmetry was looked for, except any that an order of spins or orbitals brings, so the crystal may be unstable against one.", "The strongest bonds, judged by their lengths, form layers and separate H₂O groups, and the shortest contact between those is H–O at 1.58 Å. Between atoms other than H it is O–O at 2.59 Å.", "No moments survive from a start with parallel spins.", "The band gap is indirect, from the zone-boundary point k = (0.5, 0, −0.5) to the zone-boundary point k = (0, 0.5, −0.5). The least direct gap lies at the zone-boundary point k = (0.5, 0.5, −0.5). Here k is in the reciprocal axes of the conventional cell."]}, "run_times": {"relaxation_and_ground_state": ["The learned potential PET-MAD, first guess at the structure, which DFT may not use (68 atoms): 69 s on 4 vCPUs (AMD EPYC).", "r²SCAN+rVV10 single point, 2 runs (68 atoms, 18 k-points, spin-polarised): 20 s each on 16 vCPUs (AMD EPYC).", "r²SCAN+rVV10 relaxation, 3 runs (68 atoms): from 31 s (72 k-points, 2 steps) to 59 s (18 k-points, 14 steps) on 16 vCPUs (AMD EPYC), summing to 2.0 min.", "r²SCAN+rVV10 single point with band energies, 2 runs (68 atoms, 18 k-points): 18 s (bands at 36 k-points) and 31 s (bands at 80 k-points) on 16 vCPUs (AMD EPYC).", "Together these used 61 vCPU-minutes."]}}